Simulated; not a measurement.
{"material": "amorphous Sb₄₁Se₅₉", "family": "infrared chalcogenide glasses", "design": {"base": "Se", "second": "Sb", "second_percent": 41, "third": null, "third_percent": 0, "fourth": null, "fourth_percent": 0}, "nominal_atomic_percent": {"Sb": 41.0, "Se": 59.0}, "method": "One cell of this glass, which learned potentials quenched from the melt and DFT then relaxed. One cell's values scatter about the glass's. The melts were cooled under a load, which was chosen to bring six trial glasses near their measured densities. So fast a quench leaves more disorder than a real glass has, and the composition may really crystallise or unmix. VASP then calculated the cells in r²SCAN+rVV10 at one k-point, without spin. A cell counts as relaxed if no force is over 0.15 eV/Å. A learned potential proposes how the ions follow a strain or a field, and directions in which it slides are pinned. That can leave one cell's modulus a fifth too high. The moduli are Voigt's averages, an upper bound. Neighbours are counted within 0.4 Å of the sum of their covalent radii but not across four-membered rings, and their means are over the atoms. The mean bond length averages each kind of bond's median. The formation energy is from the elements' crystals and molecules, whose runs had their own cutoff and k-meshes, with no correction. The electrons' responses are plain r²SCAN's. The spectrum is of independent electrons on a finer mesh, with the empty bands raised by HSE06's shift. Tauc's line is fitted where α is 100,000 to 400,000 per cm. The index is at 1550 nm, from that spectrum alone. The index leaves out the defects' absorption, below the Tauc gap or under 0.25 eV in r²SCAN. A nearly gapless cell's index can be a fifth from the others'.", "check_against_measurements": {"summary": "Against measurements on chalcogenide films and glasses, this method's mean error, and its root-mean-square error in a change, were: density 3% low and 4% (32 cases, and 1 with no value); Young's modulus 14% low and 20% (32 cases); index 7% high and 11% (18 cases); dielectric constant κ 4% high and 24% (8 cases, and 2 with no value); Tauc gap 22% low and 29% (27 cases). Over amorphous materials of all sorts, they were 1% high and 2% for 50 bond lengths, and 1% high and 13% for 53 coordination numbers. Between like materials the Tauc gap did no better than predicting no change. There were too few cases to judge dielectric constant κ. No formation energy or thermal conductivity was compared.", "properties": {"density": {"bar": "met", "least_change_taken_as_resolved": "10%"}, "Young's modulus": {"bar": "missed, with an error in a change of 20%, against a bar of 13% and 44% for predicting no change", "least_change_taken_as_resolved": "22%"}, "refractive index": {"bar": "missed, with an error in a change of 11%, against a bar of 3.5% and 22% for predicting no change", "least_change_taken_as_resolved": "13%"}, "mean bond length": {"bar": "missed, with an error in a change of 2.7% among films, against a bar of 2% and 22% for predicting no change", "least_change_taken_as_resolved": "4%"}, "mean coordination number": {"bar": "missed, with an error in a change of 13% (15% among films), against a bar of 10% and 69% for predicting no change", "least_change_taken_as_resolved": "17%"}}, "failed": {"Tauc gap, between like materials": "an error in a change of 29%, against a bar of 9% and 24% for predicting no change"}}, "atoms_in_the_cell": {"Sb": 40, "Se": 58}, "density_g_per_cm3": 5.277, "youngs_modulus_gpa": 20.886, "mean_coordination": 2.592, "mean_bond_length_angstrom": 2.66, "formation_energy_ev_per_atom": -0.194, "bulk_modulus_gpa": 16.894, "shear_modulus_gpa": 8.07, "failures": [], "structure_from_the_learned_potential": {"cubic_cell_side_angstrom": 14.255, "positions_angstrom": {"Sb": [[3.671, 10.69, 9.424], [10.926, 11.314, 5.43], [11.353, 5.117, 4.832], [8.938, 11.871, 1.945], [12.13, 1.72, 7.008], [7.263, 3.475, 1.382], [7.731, 2.916, 11.35], [1.583, 0.452, 7.002], [8.702, 0.283, 5.768], [0.772, 7.943, 1.474], [6.466, 10.112, 11.757], [0.016, 3.654, 2.059], [13.551, 12.489, 10.434], [0.131, 6.867, 11.128], [4.4, 1.961, 9.485], [5.119, 12.734, 6.608], [11.161, 7.58, 9.225], [2.496, 11.305, 3.974], [0.172, 11.673, 0.342], [3.948, 10.107, 0.471], [10.19, 13.687, 9.53], [6.163, 4.515, 6.038], [10.872, 13.373, 13.465], [4.846, 8.217, 5.592], [5.742, 1.518, 4.304], [8.689, 7.415, 5.202], [14.145, 9.627, 7.691], [11.638, 8.967, 2.465], [0.392, 3.947, 8.863], [13.732, 13.487, 4.204], [3.613, 2.961, 13.35], [7.329, 13.781, 10.217], [1.476, 5.338, 5.497], [6.843, 7.171, 8.781], [7.19, 8.076, 1.357], [3.763, 5.585, 2.404], [14.156, 1.242, 12.946], [6.295, 14.06, 0.085], [10.554, 3.732, 1.385], [7.837, 6.526, 11.877]], "Se": [[1.637, 5.513, 0.628], [4.306, 11.407, 12.431], [13.37, 4.482, 11.024], [2.824, 3.713, 3.967], [12.008, 11.373, 12.164], [4.808, 0.808, 12.439], [6.965, 10.595, 0.697], [8.927, 8.543, 10.255], [11.816, 2.562, 3.264], [6.195, 3.918, 9.462], [6.185, 6.122, 3.99], [9.055, 7.166, 14.032], [13.515, 12.601, 6.607], [12.106, 7.929, 11.617], [8.733, 10.393, 4.043], [13.908, 1.389, 8.982], [6.608, 11.339, 9.383], [3.134, 9.947, 6.951], [1.165, 13.283, 12.12], [12.717, 4.062, 0.002], [9.804, 1.753, 8.441], [2.576, 7.335, 4.158], [6.346, 4.297, 13.094], [12.42, 4.265, 7.413], [2.352, 12.546, 1.553], [7.312, 9.012, 6.922], [12.69, 7.587, 0.538], [1.603, 9.271, 13.61], [12.986, 14.217, 0.687], [9.135, 12.268, 7.084], [5.086, 7.664, 14.145], [8.543, 5.339, 6.838], [4.98, 8.282, 10.336], [3.523, 13.293, 8.702], [11.682, 10.054, 8.48], [10.107, 5.996, 2.669], [9.588, 4.744, 11.171], [3.329, 13.719, 4.886], [10.585, 10.4, 0.604], [1.725, 1.649, 0.5], [11.233, 7.619, 5.873], [13.711, 5.876, 3.794], [6.481, 0.7, 7.199], [13.769, 10.504, 2.811], [0.173, 1.703, 5.039], [0.057, 7.08, 8.475], [4.99, 2.206, 1.74], [4.532, 6.171, 7.427], [7.859, 12.731, 12.555], [2.462, 3.006, 10.953], [3.157, 2.614, 7.245], [7.979, 2.795, 4.106], [0.816, 10.317, 10.063], [11.096, 13.457, 3.86], [8.36, 1.383, 0.283], [11.087, 0.939, 11.679], [6.902, 13.438, 4.017], [4.777, 10.287, 3.542]]}}, "structure_relaxed_by_dft": {"cubic_cell_side_angstrom": 14.38, "positions_angstrom": {"Sb": [[3.827, 10.989, 9.687], [11.21, 11.521, 5.593], [11.516, 5.136, 4.873], [9.414, 11.956, 1.92], [12.368, 1.637, 7.075], [6.524, 3.977, 1.311], [7.646, 2.853, 11.754], [1.744, 0.511, 7.073], [8.772, 0.369, 5.721], [1.131, 7.76, 1.28], [6.434, 9.854, 12.084], [14.342, 3.578, 2.109], [13.508, 12.586, 10.523], [0.247, 6.879, 11.261], [4.343, 2.236, 9.636], [5.149, 12.749, 6.666], [11.441, 7.592, 9.442], [2.56, 11.399, 3.991], [14.004, 11.519, 0.593], [3.766, 10.103, 0.501], [10.166, 13.796, 9.408], [6.174, 4.566, 5.849], [10.41, 13.554, 13.301], [4.652, 8.352, 5.734], [5.792, 1.418, 4.282], [8.724, 7.509, 5.305], [14.317, 9.708, 7.826], [11.867, 8.845, 2.573], [0.371, 3.939, 8.981], [13.994, 13.627, 4.308], [3.493, 2.8, 13.477], [7.304, 13.824, 10.174], [1.585, 5.484, 5.495], [6.768, 7.11, 8.767], [7.458, 8.221, 1.295], [4.048, 5.761, 2.104], [14.072, 0.916, 13.293], [6.344, 0.024, 0.148], [10.604, 3.747, 1.344], [8.077, 6.618, 11.948]], "Se": [[1.793, 5.332, 0.477], [4.576, 11.558, 12.864], [13.311, 4.646, 10.997], [3.151, 4.078, 3.888], [11.613, 11.563, 12.014], [4.789, 0.729, 12.489], [7.364, 10.773, 0.766], [9.153, 8.492, 10.408], [11.95, 2.522, 3.167], [6.316, 3.947, 9.601], [6.15, 6.465, 4.068], [9.301, 7.179, 14.159], [13.748, 12.809, 6.742], [12.45, 8.144, 11.763], [9.267, 10.426, 3.989], [14.096, 1.396, 9.106], [6.586, 11.37, 9.485], [3.278, 10.333, 7.237], [0.941, 13.213, 12.304], [12.838, 4.071, 0.031], [9.906, 1.765, 8.307], [2.178, 7.852, 4.779], [6.026, 4.445, 13.131], [12.602, 4.207, 7.427], [2.222, 12.307, 1.484], [7.412, 9.047, 7.042], [13.067, 7.601, 0.577], [1.829, 9.048, 13.484], [12.936, 13.956, 0.905], [9.157, 12.433, 6.993], [5.525, 7.936, 13.957], [8.463, 5.403, 6.896], [4.915, 8.431, 10.408], [3.769, 13.588, 8.774], [11.77, 10.037, 8.5], [10.228, 5.986, 2.724], [9.612, 4.581, 11.499], [3.379, 13.836, 4.928], [11.13, 10.432, 0.612], [1.624, 1.423, 0.522], [11.337, 7.555, 5.984], [13.89, 5.846, 3.785], [6.558, 0.713, 7.122], [13.816, 10.549, 3.106], [0.293, 1.725, 5.057], [0.275, 7.213, 8.613], [4.905, 1.908, 1.668], [4.527, 6.276, 7.557], [7.914, 12.829, 12.52], [2.457, 3.394, 11.112], [3.179, 2.757, 7.297], [7.846, 3.009, 4.125], [0.713, 10.529, 10.186], [11.365, 13.63, 4.019], [8.273, 1.71, 0.182], [10.802, 1.008, 11.582], [7.115, 13.603, 3.861], [4.881, 10.497, 3.681]]}}, "run_times": ["melt and quench on a learned NEP in LAMMPS, and an anneal on PET-MAD-S 1.6, 6 runs (98 to 102 atoms): 839 to 1,061 s each on 4 vCPUs (AMD EPYC).", "r²SCAN+rVV10 relaxation in VASP, 5 runs (98 to 102 atoms): 662 to 2,339 s each on 16 vCPUs (AMD EPYC).", "r²SCAN response to a field in VASP, 3 runs (98 to 102 atoms): 896 to 1,610 s each on 16 vCPUs (AMD EPYC, Intel Xeon).", "r²SCAN+rVV10 force constants in VASP, 3 runs (98 to 102 atoms): 415 to 604 s each on 16 vCPUs (AMD EPYC).", "r²SCAN+rVV10 elastic constants in VASP, 4 runs (98 to 102 atoms): 655 to 1,092 s each on 16 vCPUs (AMD EPYC, Intel Xeon).", "HSE06 levels in VASP, 3 runs (98 to 102 atoms): 147 to 196 s each on 16 vCPUs (AMD EPYC, Intel Xeon).", "r²SCAN optical spectrum in VASP, 3 runs (98 to 102 atoms): 347 to 614 s each on 16 vCPUs (AMD EPYC, Intel Xeon).", "r²SCAN+rVV10 elastic constants in VASP, with no result: 1,544 s on 16 vCPUs (AMD EPYC)."]}